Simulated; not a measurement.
{"formula": "InAl3P4", "space_group": "P-43m", "property": "a dopant's or impurity's charge states, levels and formation energy", "of": {"defect": "Ta on Al's site"}, "series": ["Guests on Al's site in InAl3P4 (P-43m)", "Ta on Al's site in different crystals"], "results": {"r²SCAN": {"method": {"name": "r²SCAN supercell at one k-point, searched from several starting structures in PBEsol, corrected for its size, and set against HSE06's band edges, with the energies of the states that are stable or nearly so from a larger supercell of 96 atoms", "program": "VASP 6.6.1 for the supercells and the alignment of the band edges, and our DFT code for the host's permittivities, gap in HSE06 and competing phases, with our own scripts for the search, the relaxations and the size correction", "known_error": "As it's run here, against 33 measured levels of 4d and 5d metals on a site (21 in Si or Ge), this method was 0.18 eV off on average, or 14% of the gap (35% at worst), and mostly too high, where guessing mid-gap is 26% off. Any that it didn't find in the gap (5) count as at its edge. That passed our mark. The tests of the method as it's run here weren't blind: the calculation, and our rules for which values count, were refined after results on those cases had been seen, though nothing was fitted to them. Formation energies were checked only for 8 interstitial 3d metals in Si, and were 0.43 eV (16%) from measured ones on average, and mostly too low.", "formation_energies": "They are VASP's, all shifted by under 0.01 eV, which is our DFT code's difference from it on single points at a charge of +1, each with its own elements. That is because VASP's PAW files here are lighter."}, "values": {"host_band_gap_in_HSE06_eV": 2.4, "stable_charges": [2, 1, 0], "transition_levels": [{"charges": "+2/+1", "above_valence_band_eV": 0.7, "below_conduction_band_eV": 1.7}, {"charges": "+1/0", "above_valence_band_eV": 1.37, "below_conduction_band_eV": 1.03}], "formation_energy_with_fermi_level_at_valence_band_top_eV": {"+2": 0.94, "+1": 1.64, "0": 3.01, "-1": 5.49, "-2": 8.48}, "formation_energy_with_fermi_level_in_mid_gap_eV": 2.84, "growth_for_these_energies": {"favours_the_defect": "most", "chemical_potentials_from_elements_at_0_K_eV": {"Ta": -1.29, "Al": -0.74}, "in_equilibrium_with": ["the phases into which the crystal would decompose, in its place", "solid AlP from the Materials Project", "solid TaP from the Materials Project"]}, "unpaired_electrons": {"+2": 0, "+1": 1, "0": 2}, "capture_of_a_carrier": {"charge_before": 0, "captures": "hole", "zero_phonon_line_eV": 1.37, "relaxation_energy_eV": 0.14, "mean_phonon_energy_meV": null, "huang_rhys_factor": null, "classical_barrier_to_nonradiative_capture_eV": null, "emission_peak_if_radiative_eV": 1.23, "emission_width_at_300_K_eV": 0.2}}, "bader_charges": {"method": "Bader's partition of r²SCAN's density in our DFT code, on VASP's structures and spins, in units of e. They are usually much smaller than formal charges.", "by_the_cell's_charge": {"+2": {"guest": 1.76, "atom_that_it_replaces": 2.2, "nearest_neighbours": [{"element": "P", "count": 4, "mean_charge": -1.53, "in_the_perfect_crystal": -1.89}]}, "+1": {"guest": 1.61, "atom_that_it_replaces": 2.2, "nearest_neighbours": [{"element": "P", "count": 4, "mean_charge": -1.62, "in_the_perfect_crystal": -1.89}]}, "0": {"guest": 1.42, "atom_that_it_replaces": 2.2, "nearest_neighbours": [{"element": "P", "count": 4, "mean_charge": -1.68, "in_the_perfect_crystal": -1.89}]}}}, "second_code": {"method": "Our DFT code repeated the stable states in r²SCAN as single points on VASP's structures and spins, with its own PAW files and its own energies of the elements. It then searched each for a lower electronic state, with the spin free and the atoms held. The structures, the band edges, any change in a larger supercell and any hydrogen-like estimate are taken from the first calculation, so those aren't checked.", "levels_above_valence_band": {"(+2/+1)": {"VASP_eV": 0.7, "dft_eV": 0.7, "difference_as_percent_of_the_gap": 0.1}, "(+1/0)": {"VASP_eV": 1.37, "dft_eV": 1.36, "difference_as_percent_of_the_gap": -0.3}}, "formation_energy_from_the_elements_in_mid_gap": {"VASP_eV": 2.28, "dft_eV": 2.29, "difference_as_percent": 0.1}, "search_by_charge": {"+2": "It found no state more than 0.05 eV lower.", "+1": "It found no state more than 0.05 eV lower.", "0": "It found no state more than 0.05 eV lower."}}, "g0w0": {"method": "Our DFT code ran G₀W₀ from r²SCAN, without spin–orbit coupling, on the host's own cell, with a k-mesh of 3×3×3, and on the defect's closed shells, with the supercell's 48 sites and one k-point. A closed shell's quasiparticle gives the level with the atoms held, and our own code corrects that for the cell's size, taking its charge as a point. VASP's energy of the relaxation that follows is added where an electron leaves, and subtracted where one arrives. A level that takes several electrons at once is the mean of its steps. These levels weren't converged in the cell's size or checked against measurements, and a d or f level can depend strongly on the functional from which G₀W₀ starts.", "host's_gap_eV": 2.68, "levels": {"(+2/+1)": {"r²SCAN's_level_as_percent_of_HSE06's_gap": 29, "G₀W₀'s_level_above_its_valence_band_eV": 0.86, "as_percent_of_its_gap": 32, "steps": [{"from_charge": 2, "to_charge": 1, "G₀W₀'s_level_with_the_atoms_held_eV": 0.97, "r²SCAN's_relaxation_energy_eV": 0.15, "change_in_a_larger_supercell_eV": 0.04}]}}}}, "HSE06": {"method": {"name": "HSE06 supercell at one k-point, with the atoms relaxed from where r²SCAN left them after a search in PBEsol, and corrected for its size, with r²SCAN's changes of energy in a larger supercell of 96 atoms", "program": "Our DFT code, after the semilocal runs in VASP 6.6.1, with our own scripts for the search, the relaxations and the size correction", "known_error": "As it's run here, against 33 measured levels of 4d and 5d metals on a site (21 in Si or Ge), this method was 0.12 eV off on average, or 10% of the gap (32% at worst), and mostly too high, where guessing mid-gap is 26% off. Any that it didn't find in the gap (6) count as at its edge. That passed our mark. The tests of the method as it's run here weren't blind: the calculation, and our rules for which values count, were refined after results on those cases had been seen, though nothing was fitted to them."}, "values": {"host_band_gap_eV": 2.4, "stable_charges": [2, 1, 0], "transition_levels": [{"charges": "+2/+1", "above_valence_band_eV": 0.58, "below_conduction_band_eV": 1.82}, {"charges": "+1/0", "above_valence_band_eV": 1.33, "below_conduction_band_eV": 1.08}], "capture_of_a_carrier": {"charge_before": 0, "captures": "hole", "zero_phonon_line_eV": 1.33, "relaxation_energy_eV": 0.13, "mean_phonon_energy_meV": null, "huang_rhys_factor": null, "classical_barrier_to_nonradiative_capture_eV": null, "emission_peak_if_radiative_eV": 1.19, "emission_width_at_300_K_eV": 0.2}}}, "DD-RSH-CAM": {"method": {"name": "DD-RSH-CAM supercell at one k-point, with the atoms relaxed from where r²SCAN left them after a search in PBEsol, and corrected for its size, with r²SCAN's changes of energy in a larger supercell of 96 atoms", "program": "Our DFT code, after the semilocal runs in VASP 6.6.1, with our own scripts for the search, the relaxations and the size correction", "known_error": "As it's run here, against 31 measured levels of 4d and 5d metals on a site (21 in Si or Ge), this method was 0.17 eV off on average, or 13% of the gap (32% at worst), and mostly too high, where guessing mid-gap is 25% off. Any that it didn't find in the gap (6) count as at its edge. That passed our mark. It gave no value for 2 more. The tests of the method as it's run here weren't blind: the calculation, and our rules for which values count, were refined after results on those cases had been seen, though nothing was fitted to them."}, "values": {"host_band_gap_eV": 2.55, "stable_charges": [2, 1, 0, -1], "transition_levels": [{"charges": "+2/+1", "above_valence_band_eV": 0.63, "below_conduction_band_eV": 1.91}, {"charges": "+1/0", "above_valence_band_eV": 1.38, "below_conduction_band_eV": 1.17}, {"charges": "0/-1", "above_valence_band_eV": 2.49, "below_conduction_band_eV": 0.06}], "capture_of_a_carrier": {"charge_before": 0, "captures": "hole", "zero_phonon_line_eV": 1.38, "relaxation_energy_eV": 0.14, "mean_phonon_energy_meV": null, "huang_rhys_factor": null, "classical_barrier_to_nonradiative_capture_eV": null, "emission_peak_if_radiative_eV": 1.24, "emission_width_at_300_K_eV": 0.2}}}}, "agreement": "The functionals r²SCAN, HSE06 and DD-RSH-CAM agree that this defect can turn positive (a donor level), but not on whether it can also turn negative (an acceptor level): in r²SCAN and HSE06 it is stable at a charge of +2, +1 and 0; in DD-RSH-CAM at +2, +1, 0 and −1. A level counts here however deep it is, and needn't dope the crystal. Of the levels that can be compared, (+2/+1) differs most: r²SCAN, HSE06 and DD-RSH-CAM put it 29%, 24% and 25% of the way up their gaps, and differ by 5% of the gap. These results aren't independent: the hybrids start from r²SCAN's structures and spins, or from each other's, and try no other charge, and r²SCAN takes HSE06's band edges.", "formation_energy_from_the_elements_in_mid_gap": {"about": "The guest comes from its element at 0 K, and any atom that it replaces returns to its own, so no compound limits their chemical potentials. The Fermi level is in the middle of HSE06's gap, and each method has its own lowest charge there. The elements have r²SCAN's structures and magnetic orders in each method, but for weak moments and moves worth under 0.05 eV, and any change that r²SCAN found in a larger supercell is added in each. Unless it's noted otherwise, the r²SCAN and rev-vdW-DF2 values are VASP's, shifted by our DFT code's difference from it on single points in r²SCAN. The HSE06 value comes from the same code and supercells as its levels, with no dispersion forces. The rev-vdW-DF2 value comes from single points in VASP on r²SCAN's structures and spins, at each charge within 0.5 eV of the lowest in r²SCAN. HSE06's and rev-vdW-DF2's formation energies haven't been checked against measurements. HSE06's value rests on elemental Ta, and a hybrid is poorly suited to a metal with partly filled d bands.", "r²SCAN": {"program": "VASP, shifted towards our DFT code", "charge": 1, "energy_eV": 2.29}, "HSE06": {"program": "our DFT code", "charge": 1, "energy_eV": 2.35, "by_charge_with_fermi_level_at_valence_band_top_eV": {"+2": 0.57, "+1": 1.15, "0": 2.48}}, "rev-vdW-DF2": {"program": "VASP, shifted towards our DFT code", "charge": 1, "energy_eV": 2.58}, "agreement": {"on_the_sign": "they agree", "spread_eV": 0.29, "spread_as_percent_of_the_mean_size": 12}}, "explaining_quantities": {"about": "These are for the first supercell, and the charges that came out stable, except those whose energy is only an estimate. Each functional relaxes from the last one's structure, and stops once it's predicted to gain under 8 meV more (16 in r²SCAN, after its first step), so distances may be a few hundredths of an Å off its own minimum, or still the last one's. One k-point can split bonds that should be equal, by as much as 6% for a soft centre in a narrow gap, and so a splitting of that size doesn't show a real distortion. A guest's move off its site may be false too. Orbitals are Kohn–Sham ones at the supercell's one k-point, which misses the band edges, and count from that functional's own valence-band top with no correction for the cell's charge, so they aren't transition levels. The nearest atoms needn't all be bonded.", "host_band_edges_on_r²SCAN's_structure_with_the_mean_potentials_aligned": {"r²SCAN": {"valence_band_top_eV": 0.0, "conduction_band_bottom_eV": 2.06}, "HSE06": {"valence_band_top_eV": -0.28, "conduction_band_bottom_eV": 2.12}}, "host_static_permittivity_in_r²SCAN_principal_values": [10.2, 10.2, 10.2], "r²SCAN": {"moments_and_shares": "within VASP's atomic spheres", "nearest_atoms_of_the_replaced_atom_Å": {"P": [2.38, 2.38, 2.38, 2.38]}, "by_charge": {"+2": {"no_atom_moved_in_this_functional": true, "nearest_atoms_Å": {"P": [2.4, 2.4, 2.4, 2.4]}, "guest_off_its_site_Å": 0.02, "largest_move_of_a_host_atom_Å": 0.08, "the_cell's_moment_μB": 0, "highest_filled_orbital": {"eV": -0.58, "percent_on_the_guest": 2}, "lowest_empty_orbital": {"eV": 0.93, "percent_on_the_guest": 79}}, "+1": {"nearest_atoms_Å": {"P": [2.44, 2.44, 2.44, 2.44]}, "guest_off_its_site_Å": 0.01, "largest_move_of_a_host_atom_Å": 0.08, "the_cell's_moment_μB": 1, "moment_on_the_guest_μB": 0.64, "highest_filled_orbital": {"eV": 0.69, "percent_on_the_guest": 79}, "lowest_empty_orbital": {"eV": 1.29, "percent_on_the_guest": 70}}, "0": {"nearest_atoms_Å": {"P": [2.46, 2.46, 2.46, 2.46]}, "guest_off_its_site_Å": 0.0, "largest_move_of_a_host_atom_Å": 0.08, "the_cell's_moment_μB": 2, "moment_on_the_guest_μB": 1.15, "highest_filled_orbital": {"eV": 1.21, "percent_on_the_guest": 70}, "lowest_empty_orbital": {"eV": 2.08, "percent_on_the_guest": 58}}}}, "HSE06": {"moments_and_shares": "Hirshfeld's and Voronoi's, in our DFT code", "nearest_atoms_of_the_replaced_atom_Å": {"P": [2.38, 2.38, 2.38, 2.39]}, "by_charge": {"+2": {"nearest_atoms_Å": {"P": [2.4, 2.4, 2.4, 2.4]}, "guest_off_its_site_Å": 0.01, "largest_move_of_a_host_atom_Å": 0.08, "the_cell's_moment_μB": 0, "highest_filled_orbital": {"eV": -0.62, "percent_on_the_guest": 1}, "lowest_empty_orbital": {"eV": 1.42, "percent_on_the_guest": 53}}, "+1": {"nearest_atoms_Å": {"P": [2.42, 2.43, 2.43, 2.43]}, "guest_off_its_site_Å": 0.01, "largest_move_of_a_host_atom_Å": 0.08, "the_cell's_moment_μB": 1, "moment_on_the_guest_μB": 0.74, "highest_filled_orbital": {"eV": 0.55, "percent_on_the_guest": 52}, "lowest_empty_orbital": {"eV": 1.81, "percent_on_the_guest": 46}}, "0": {"nearest_atoms_Å": {"P": [2.45, 2.45, 2.45, 2.45]}, "guest_off_its_site_Å": 0.01, "largest_move_of_a_host_atom_Å": 0.07, "the_cell's_moment_μB": 2, "moment_on_the_guest_μB": 1.36, "highest_filled_orbital": {"eV": 1.18, "percent_on_the_guest": 48}, "lowest_empty_orbital": {"eV": 2.47, "percent_on_the_guest": 26}}}}, "DD-RSH-CAM": {"moments_and_shares": "Hirshfeld's and Voronoi's, in our DFT code", "nearest_atoms_of_the_replaced_atom_Å": {"P": [2.38, 2.38, 2.38, 2.38]}, "by_charge": {"+2": {"nearest_atoms_Å": {"P": [2.4, 2.41, 2.4, 2.41]}, "guest_off_its_site_Å": 0.01, "largest_move_of_a_host_atom_Å": 0.09, "the_cell's_moment_μB": 0, "highest_filled_orbital": {"eV": -0.62, "percent_on_the_guest": 1}, "lowest_empty_orbital": {"eV": 1.61, "percent_on_the_guest": 52}}, "+1": {"nearest_atoms_Å": {"P": [2.42, 2.43, 2.43, 2.43]}, "guest_off_its_site_Å": 0.01, "largest_move_of_a_host_atom_Å": 0.08, "the_cell's_moment_μB": 1, "moment_on_the_guest_μB": 0.76, "highest_filled_orbital": {"eV": 0.45, "percent_on_the_guest": 52}, "lowest_empty_orbital": {"eV": 2.0, "percent_on_the_guest": 46}}, "0": {"nearest_atoms_Å": {"P": [2.45, 2.45, 2.45, 2.45]}, "guest_off_its_site_Å": 0.01, "largest_move_of_a_host_atom_Å": 0.08, "the_cell's_moment_μB": 2, "moment_on_the_guest_μB": 1.38, "highest_filled_orbital": {"eV": 1.09, "percent_on_the_guest": 48}, "lowest_empty_orbital": {"eV": 2.64, "percent_on_the_guest": 25}}, "-1": {"nearest_atoms_Å": {"P": [2.46, 2.46, 2.46, 2.46]}, "guest_off_its_site_Å": 0.01, "largest_move_of_a_host_atom_Å": 0.1, "the_cell's_moment_μB": 3, "moment_on_the_guest_μB": 1.72, "highest_filled_orbital": {"eV": 2.03, "percent_on_the_guest": 30}, "lowest_empty_orbital": {"eV": 2.9, "percent_on_the_guest": 14}}}}}, "structure": {"host": {"relaxed_in": "r²SCAN", "relaxed_by": "our DFT code", "cell": {"a": 5.579}, "sites": [["In", "1a", 0, 0, 0], ["Al", "3c", 0, 0.5, 0.5], ["P", "4e", 0.261, 0.261, 0.261]], "starting_structure": "an ordered model of a disordered alloy, made by putting other elements into a structure from the Materials Project or the Crystallography Open Database and relaxing it with the learned potential PET-OMat"}, "defect_in_r²SCAN": {"supercell_vectors_Å": [[-5.579, -5.579, 5.579], [-5.579, 5.579, 5.579], [-5.579, 0.0, -11.159]], "the_16_nearest_atoms_from_the_guest_by_charge_Å": {"+2": [["P", 1.46, -1.35, -1.33], ["P", 1.49, 1.32, 1.33], ["P", -1.47, -1.35, 1.33], ["P", -1.49, 1.32, -1.34], ["In", -0.03, 2.8, 2.81], ["In", 0.03, 2.8, -2.82], ["In", 0.06, -2.83, 2.81], ["Al", -2.82, 0.03, 2.82], ["In", -0.06, -2.83, -2.82], ["Al", -2.84, 2.81, 0.03], ["Al", 2.84, 2.81, -0.04], ["Al", 2.82, 0.03, -2.83], ["Al", 2.84, -0.06, 2.82], ["Al", -2.82, -2.84, -0.06], ["Al", 2.83, -2.84, 0.04], ["Al", -2.84, -0.06, -2.83]], "+1": [["P", 1.54, 1.35, 1.33], ["P", -1.53, 1.35, -1.34], ["P", -1.52, -1.36, 1.34], ["P", 1.52, -1.36, -1.35], ["In", -0.01, 2.79, 2.79], ["In", 0.05, -2.8, 2.78], ["In", 0.02, 2.79, -2.8], ["In", -0.04, -2.8, -2.79], ["Al", -2.82, 0.01, 2.82], ["Al", 2.83, 0.02, -2.82], ["Al", -2.84, -0.03, -2.81], ["Al", 2.84, -0.03, 2.81], ["Al", -2.83, -2.83, -0.02], ["Al", 2.84, -2.83, 0.02], ["Al", -2.84, 2.83, 0.02], ["Al", 2.85, 2.83, -0.03]], "0": [["P", 1.53, 1.37, 1.37], ["P", -1.52, 1.37, -1.37], ["P", 1.52, -1.37, -1.37], ["P", -1.51, -1.38, 1.37], ["In", 0.01, 2.79, 2.79], ["In", 0.0, 2.79, -2.8], ["In", 0.01, -2.8, 2.79], ["In", -0.01, -2.8, -2.79], ["Al", -2.82, 0.0, 2.81], ["Al", 2.82, 0.0, -2.81], ["Al", -2.83, -0.01, -2.81], ["Al", -2.82, -2.81, 0.0], ["Al", -2.82, 2.82, 0.0], ["Al", 2.83, -0.01, 2.81], ["Al", 2.83, -2.82, 0.0], ["Al", 2.82, 2.82, -0.01]]}}}, "notes": {"on all the methods": ["Charges from +2 to −4 were calculated, in a supercell of 48 atoms whose images lie 9.7 Å apart. There, at one mean-value k-point, away from Γ, VASP relaxed 45 defect structures with PBEsol, and then, with r²SCAN, the best at each charge that the defect held. A relaxation stops, often at its first step in the second functional, once it is predicted to gain under 4 meV more in the first or 8 meV in the second (16 after its first step), and that gain is counted. One that runs out of steps may have up to 50 meV left. The size correction (after Kumagai and Oba) uses a static permittivity of 10.2. Of the structures in PBEsol, 16 began from random distortions, at charges of +2, +1, 0 and −1. Where PBEsol left other forms near the best there, the lowest few were relaxed in r²SCAN too. That stage found no clearly lower state that is counted.", "Only the nearest neighbours are listed, so longer bonds may be left out.", "Every value leaves out spin–orbit coupling, which in r²SCAN narrows the host's gap by 0.04 eV (2%). It is strong in the 5d shell of Ta, so any level or spin that involves that shell is less sure.", "The host was relaxed with its symmetry kept. On a coarser k-mesh that both codes took, VASP's gap with the supercell's PAW files differs from our DFT code's in HSE06 by +0.001 eV (+0.1%), and in DD-RSH-CAM by +0.004 eV (+0.1%).", "DD-RSH-CAM's share of exact exchange comes from the electronic permittivity in r²SCAN, and wasn't made self-consistent. Fitted to the screening in the random-phase approximation on r²SCAN's bands, its inverse range is 1.23 Å⁻¹.", "The search can still miss a lower structure. In 91 settled defects of a random sample, twelve further random starting structures at each charge that they held lowered the least energy at some Fermi level by over 0.1 eV in 11, in r²SCAN's first supercell. The median of those falls was 0.4 eV (17% of the gap), and the largest 1.9 eV. Counting unstable charges too, 27 of 424 states fell by over 0.1 eV. This record's values include no such further random structures.", "To scale any error here, 0.1 eV is 4.2% of this crystal's gap in HSE06. The tests and other runs of ours that the methods' notes cite mostly used earlier builds of the programs."], "on r²SCAN": ["Aligned by the mean electrostatic potential, HSE06's valence-band top lies 0.28 eV below r²SCAN's, and its conduction-band bottom 0.06 eV above r²SCAN's, whose gap is 2.06 eV with the supercell's settings. Unless it is said below, a deep level stays put while those edges move, so its depth changes by that edge's shift.", "With r²SCAN, VASP also relaxed the states that are stable or nearly so in a larger supercell, of 96 atoms whose images lie 13.7 Å apart, and corrected them likewise. That changed their energies by −0.06 eV at +2, −0.01 eV at +1, −0.02 eV at 0 and −0.01 eV at −1. The results include those changes, while the structures and the relaxation that follows a capture are the first cell's. Any other charge takes the change of the nearest one that was repeated. Counting from the valence-band top, the first cell alone gave (+2/+1) at 0.65 eV; (+1/0) at 1.38 eV.", "No negative state was found to be stable in the gap (though the crossing (0/−1) lies only 0.07 eV inside the conduction band).", "At a charge of +2, it has 4 P at 2.40 Å, where Al had 4 P at 2.38 Å. At a charge of +1, with one unpaired electron and 81% of the atoms' spin on one Ta, it has 4 P at 2.44 Å, where Al had 4 P at 2.38 Å. At a charge of 0, with two unpaired electrons and 79% of the atoms' spin on one Ta, it has 4 P at 2.46 Å, where Al had 4 P at 2.38 Å.", "These energies put the crystal 12 meV per atom above its competing phases of other formulas, which is within the functional's error, so it is taken as level with them, which narrows the chemical potentials' range or fixes them.", "At a charge of 0 the defect can capture a hole from the valence-band top, which frees 1.37 eV. The atoms then move, by 1.0 amu^½ Å in mass-weighted distance, and give 0.14 eV to phonons, so the emission peaks at 1.23 eV. Of that relaxation, 0.06 eV is the correction for the cell's size, mostly for the ions' polarisation beyond it. The motion and its forces are only those within the cell. They relax too little within the cell for the phonons' energy to be told from noise, but by a classical estimate the band is 0.20 eV wide at half its height at 300 K. As it came, that energy is 42 meV, for a Huang–Rhys factor of 3.3, which is only for information. The two states' parabolas cross 2.8 eV up, which is the classical barrier to capture without light. Any error in HSE06's gap passes into these energies. This isn't the light of a transition within Ta's own d or f shells, which wasn't calculated. With so little relaxation the barrier can't be told from noise either. In our tests of an earlier version of this method in GaN, emission peaks were 0.15 to 0.9 eV too low, or 4 to 26% of its gap.", "Where Ta has a partly filled d or f shell, its levels are less sure, since r²SCAN misplaces such a shell.", "With the Fermi level at the valence-band top, the formation energy is 11.88 eV at a charge of −3 and 15.67 eV at −4. By these runs those charges are never stable, and in a larger cell the defect may not keep them.", "HSE06 often makes so wide a gap too narrow, by a few tenths of an eV or, in the widest, by over 2 eV, so levels may lie further from one edge or both than is given, and one just inside the true gap may be missed. The edges' error also passes into the formation energies of charged states, and of those with a shallow or localised carrier.", "The chemical potentials rest on energies at 0 K in r²SCAN, by our DFT code, of the elements, the host and any competing phases, each relaxed within its symmetry and searched for lower magnetic states in small cells. Those phases were picked from lists of known and predicted crystals by earlier calculations and learned potentials' estimates, so one may have been missed. Unmeasured cells that seem to be only the host with a little of the guest weren't counted.", "The formation energy depends only on the difference between the two chemical potentials, and other pairs may give the same."], "on HSE06": ["Our DFT code then relaxed the perfect cell and seven of the defect's structures in HSE06, on the same lattice. The perfect cell's atoms moved by up to 0.01 Å, which gained 0.00 eV, and the defect's structures were given the same moves beforehand. The valence-band top and the gap of 2.40 eV are HSE06's by our DFT code for the crystal's own cell, whose atoms were relaxed likewise, but on a k-mesh and with its symmetry kept. That hardly changed the gap.", "At each structure's end our DFT code searched for a lower electronic state, with the net spin free. The atoms were held in that search, so it can miss a state that is lower only once they have moved. At a charge of −4 it found a state 0.31 eV lower, with a net moment of 2.0 μB, which isn't counted, since a carrier is in a band or a wide orbital there, which gains too much by exchange with itself in so small a cell.", "With r²SCAN, VASP also relaxed the states that are stable or nearly so in a larger supercell, of 96 atoms whose images lie 13.7 Å apart, and corrected them likewise. That changed their energies by −0.06 eV at +2, −0.01 eV at +1, −0.02 eV at 0 and −0.01 eV at −1. HSE06 wasn't run in that cell, and its energies at those charges are given the same changes. Any other charge takes the change of the nearest one that was repeated.", "As the Fermi level rises through the gap, the defect's charge goes from +2 to +1, then 0. (+2/+1) lies 0.58 eV above the valence-band top and 1.82 eV below the conduction-band bottom. (+1/0) lies 1.33 eV above the valence-band top and 1.08 eV below the conduction-band bottom. No negative state was found to be stable in the gap (though the crossing (0/−1) lies only 0.01 eV inside the conduction band).", "Counting from the valence-band top, the study from r²SCAN's energies, in the same gap, has (+2/+1) at 0.70 eV; (+1/0) at 1.37 eV.", "At a charge of +2, it has 4 P at 2.40 Å, where Al had 4 P at 2.38 Å. At a charge of +1, with one unpaired electron and 74% of the atoms' spin on one Ta, it has 4 P at 2.43 Å, where Al had 4 P at 2.38 Å. At a charge of 0, with two unpaired electrons and 68% of the atoms' spin on one Ta, it has 4 P at 2.45 Å, where Al had 4 P at 2.38 Å.", "In HSE06 some of the charge is in a band at a charge of −3, so that state is left out.", "The defect's own relaxation in HSE06 gained 0.00 eV at +2, 0.01 eV at +1, 0.01 eV at 0, 0.01 eV at −1, 0.01 eV at −2 and 0.01 eV at −4.", "At a charge of 0 the defect can capture a hole from the valence-band top, which frees 1.33 eV. The atoms then move, by 1.1 amu^½ Å in mass-weighted distance, and give 0.13 eV to phonons, so the emission peaks at 1.19 eV. Of that relaxation, 0.06 eV is the correction for the cell's size, mostly for the ions' polarisation beyond it. The motion and its forces are only those within the cell. They relax too little within the cell for the phonons' energy to be told from noise, but by a classical estimate the band is 0.20 eV wide at half its height at 300 K. As it came, that energy is 40 meV, for a Huang–Rhys factor of 3.4, which is only for information. The two states' parabolas cross 2.7 eV up, which is the classical barrier to capture without light. Any error in HSE06's gap passes into these energies. This isn't the light of a transition within Ta's own d or f shells, which wasn't calculated. With so little relaxation the barrier can't be told from noise either. This hybrid's light, as it's calculated here, wasn't checked against measurement.", "Where Ta has a partly filled d or f shell, its levels are less sure, since its starting structures and spins come from semilocal functionals, and a hybrid too can misplace such a shell.", "HSE06 often makes so wide a gap too narrow, by a few tenths of an eV or, in the widest, by over 2 eV, so levels may lie further from one edge or both than is given, and one just inside the true gap may be missed."], "on DD-RSH-CAM": ["Our DFT code then relaxed the perfect cell and seven of the defect's structures in DD-RSH-CAM, on the same lattice. The perfect cell's atoms hardly moved. The valence-band top and the gap of 2.55 eV are DD-RSH-CAM's by our DFT code for the crystal's own cell, whose atoms were relaxed likewise, but on a k-mesh and with its symmetry kept. That hardly changed the gap. DD-RSH-CAM's share of exact exchange falls from 100% at short range to 13% at long range, which is the inverse of the crystal's electronic permittivity, and is half way between at 0.4 Å.", "At each structure's end our DFT code searched for a lower electronic state, with the net spin free. The atoms were held in that search, so it can miss a state that is lower only once they have moved. At a charge of −4 it found a state 0.34 eV lower, with a net moment of 2.0 μB, which isn't counted, since a carrier is in a band or a wide orbital there, which gains too much by exchange with itself in so small a cell.", "With r²SCAN, VASP also relaxed the states that are stable or nearly so in a larger supercell, of 96 atoms whose images lie 13.7 Å apart, and corrected them likewise. That changed their energies by −0.06 eV at +2, −0.01 eV at +1, −0.02 eV at 0 and −0.01 eV at −1. DD-RSH-CAM wasn't run in that cell, and its energies at those charges are given the same changes. Any other charge takes the change of the nearest one that was repeated.", "As the Fermi level rises through the gap, the defect's charge goes from +2 to +1, then 0, then −1. (+2/+1) lies 0.63 eV above the valence-band top and 1.91 eV below the conduction-band bottom. (+1/0) lies 1.38 eV above the valence-band top and 1.17 eV below the conduction-band bottom. (0/−1) lies 2.49 eV above the valence-band top and 0.06 eV below the conduction-band bottom.", "Counting from the valence-band top, the study from r²SCAN's energies, in HSE06's gap of 2.4 eV, has (+2/+1) at 0.70 eV; (+1/0) at 1.37 eV. That puts (+2/+1) 1.70 eV and (+1/0) 1.03 eV below HSE06's conduction-band bottom.", "At a charge of +2, it has 4 P at 2.40 Å, where Al had 4 P at 2.38 Å. At a charge of +1, with one unpaired electron and 75% of the atoms' spin on one Ta, it has 4 P at 2.43 Å, where Al had 4 P at 2.38 Å. At a charge of 0, with two unpaired electrons and 69% of the atoms' spin on one Ta, it has 4 P at 2.45 Å, where Al had 4 P at 2.38 Å. At a charge of −1, with three unpaired electrons and 57% of the atoms' spin on one Ta, it has 4 P at 2.46 Å, where Al had 4 P at 2.38 Å.", "In DD-RSH-CAM some of the charge is in a band at a charge of −3, so that state is left out.", "The defect's own relaxation in DD-RSH-CAM gained 0.00 eV at +2, 0.01 eV at +1, 0.00 eV at 0, 0.00 eV at −1, 0.00 eV at −2 and 0.01 eV at −4.", "At a charge of 0 the defect can capture a hole from the valence-band top, which frees 1.38 eV. The atoms then move, by 1.1 amu^½ Å in mass-weighted distance, and give 0.14 eV to phonons, so the emission peaks at 1.24 eV. Of that relaxation, 0.06 eV is the correction for the cell's size, mostly for the ions' polarisation beyond it. The motion and its forces are only those within the cell. They relax too little within the cell for the phonons' energy to be told from noise, but by a classical estimate the band is 0.20 eV wide at half its height at 300 K. As it came, that energy is 40 meV, for a Huang–Rhys factor of 3.4, which is only for information. The two states' parabolas cross 2.8 eV up, which is the classical barrier to capture without light. Any error in DD-RSH-CAM's gap passes into these energies. This isn't the light of a transition within Ta's own d or f shells, which wasn't calculated. With so little relaxation the barrier can't be told from noise either. This hybrid's light, as it's calculated here, wasn't checked against measurement.", "Where Ta has a partly filled d or f shell, its levels are less sure, since its starting structures and spins come from semilocal functionals, and a hybrid too can misplace such a shell.", "The level (0/−1) lies so near the conduction-band bottom that the charge −1 may not be stable."]}, "run_times": ["HSE06 single point, with a search for lower states, in our DFT code, 2 runs (48 atoms): 54 to 146 s each on 8 vCPUs (AMD EPYC).", "HSE06 relaxation, with a search for lower states, in our DFT code, 8 runs (48 atoms): 34 to 702 s each on 8 vCPUs (AMD EPYC, Intel Xeon).", "HSE06 band edges of the host in our DFT code, 2 runs (8 atoms): 5 to 9 s each on 16 vCPUs (AMD EPYC).", "HSE06 relaxation of the host's own cell in our DFT code (8 atoms): 13 s on 8 vCPUs (AMD EPYC).", "DD-RSH-CAM single point, with a search for lower states, in our DFT code, 2 runs (48 atoms): 67 to 763 s each on 8 vCPUs (AMD EPYC, Intel Xeon).", "DD-RSH-CAM relaxation, with a search for lower states, in our DFT code, 8 runs (48 atoms): 33 to 936 s each on 8 vCPUs (AMD EPYC, Intel Xeon).", "DD-RSH-CAM band edges of the host in our DFT code, 2 runs (8 atoms): 6 to 10 s each on 16 vCPUs (AMD EPYC).", "DD-RSH-CAM relaxation of the host's own cell in our DFT code (8 atoms): 36 s on 8 vCPUs (Intel Xeon).", "HSE06 single point of a reference in our DFT code, 2 runs (1 atoms): 11 to 13 s each on 8 vCPUs (AMD EPYC).", "r²SCAN single point, with a search for lower states, in our DFT code, 4 runs (48 atoms): 22 to 78 s each on 8 vCPUs (AMD EPYC, Intel Xeon).", "r²SCAN single point of a reference in our DFT code, 2 runs (1 atoms): 5 to 7 s each on 8 vCPUs (Intel Xeon).", "G₀W₀ of the host in our DFT code (8 atoms): 8 s on 16 vCPUs (Intel Xeon).", "G₀W₀ of a doped supercell in our DFT code (48 atoms): 49 s on 16 vCPUs (Intel Xeon)."]}